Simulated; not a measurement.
{"reaction": "Ta(allyl)Cl4 → TaCl4 + allyl", "what": "Loss of allyl from (allyl)tetrachlorotantalum as a radical, in the gas", "ligands": {"allyl": "allyl"}, "about": "Each species is calculated as one uncharged molecule in vacuum, in its lowest form found, whatever its form in a real solid, liquid or vapour. Molecules are chosen to fill series, and some have never been made.", "series": ["Loss of X from TaCl4X as a radical, in the gas"], "method": {"program": "The DFT code, in Gaussian basis sets, with all electrons and scalar relativity (X2C).", "structures": "Shapes, conformers and spins were searched with the learned potential OrbMol-v2. The lowest few of each spin were then relaxed in PBE0-D3(BJ), which also gave the harmonic vibrations. That used x2c-TZVPPall on C and H, and the energies' basis on other atoms.", "energies": "Single points on those structures, each with a search for lower electronic states, in x2c-TZVPPall (quadruple zeta from K on) with added diffuse functions, and with no counterpoise correction. Open shells are unrestricted, and so is a singlet where that lowers it. Each species has the spin that is lowest in ωB97M-V, which is the main method. ωB97M(2) is a double hybrid. Its second-order term can fail badly for a partly filled d shell, above all in the first row.", "CCSD(T)": "On restricted Hartree–Fock orbitals, in x2c-TZVPPall, plus MP2's change on going to x2c-QZVPPall with added diffuse functions. Hf to Hg instead have cc-pwCVTZ-PP and cc-pwCVQZ-PP, with core potentials. The valence is correlated, with any shells just under it, and the rest is frozen. It isn't extrapolated to a complete basis. Where CCSD(T)'s reference wasn't Hartree–Fock's lowest determinant, both runs of MP2 kept that reference, by maximum overlap. ", "thermal_terms": "An ideal gas at 1 bar, of rigid rotors with PBE0-D3(BJ)'s unscaled harmonic vibrations. The entropy of modes under about 100 cm⁻¹ is damped by Grimme's formula. Only one conformer counts, so entropies and free energies of floppy molecules are rough. All the methods share these terms, and the spin–orbit shift.", "charges_and_bond_orders": "Intrinsic charges and spin populations come from the DFT code's own form of intrinsic atomic orbitals, and bond orders are Wiberg–Mayer indices in similar orbitals.", "spin_orbit_coupling": "Its shift is that of self-consistent two-component PBE0, in a triple-zeta basis with spin–orbit core potentials on heavy atoms. A light degenerate radical has its first-order lowering instead, and a free F, Cl or Br atom has its hydride's shift plus that lowering (an atom's from the DFT code's built-in PBE atom)."}, "check_against_measurements": "This reaction counts as unchecked, as the check had too few cases like it. On 30 measured transition metals' bond enthalpies (nearly all to F, Cl or methyl, and none of them to Zr or Hf), ωB97M-V is off by a mean of 18 kJ/mol (4.8%), and passes the marks that were set beforehand.", "check_of_the_search": "Of 139 random reactions that were searched again, with 2.5 times the effort and other random starts, 0 of 263 species and 2 of 32 saddles came out over 4 kJ/mol lower. The largest fall in a barrier was 41 kJ/mol (13%). The reaction enthalpies moved by a mean of 0.1 kJ/mol (0.04%). That leaves out 1 whose repeat hadn't ended.", "doubts": ["Some of these results are doubtful; see the notes after them."], "products_less_reactants": {"enthalpy_at_298_K_kJ_per_mol": {"ωB97M-V": 174.4, "PBE0-D3(BJ)": 173.3, "r²SCAN-D4": 162.6, "ωB97M(2)": 194.2, "CCSD(T)": 185.3}, "agreement": "The 5 values agree on its sign. They span 32 kJ/mol, or 18% of ωB97M-V's.", "its_parts_kJ_per_mol": {"ωB97M-V electronic energy": 188.2, "spin–orbit shift": -2.8, "PBE0-D3(BJ) zero-point energy": -13.4, "heating to 298 K": 2.3}, "PBE0-D3(BJ)_entropy_at_298_K_J_per_mol_K": 182, "ωB97M-V_Gibbs_energy_at_1_bar_kJ_per_mol": {"298 K": 120, "500 K": 83, "700 K": 47}, "D3(BJ)_dispersion's_part_of_PBE0's_value_kJ_per_mol": 21.9}, "the_broken_bond_in_PBE0-D3(BJ)": {"ligand": "allyl", "binds": "by 2 of its 3 possible donor atoms", "distances_Å": {"Ta–C": [2.206, 2.507, 2.765]}, "sum_of_those_bonds'_orders": 1.11, "ligand's_intrinsic_charge_e": -0.15, "ligand's_Bader_charge_e": -0.28, "electronic_energy_to_part_the_unrelaxed_fragments_kJ_per_mol": 309, "their_relaxation_afterwards_kJ_per_mol": {"the rest": -80, "the ligand": -41}}, "ceilings_on_the_rate": {"method": "A rough ceiling, as no path was searched: the equilibrium constant, times the rate at which the two products would rejoin if every collision of hard spheres 5 Å across did so, and at most kT/h. A barrier to rejoining, a change of spin or the need to line up makes the real rate lower, perhaps by powers of ten. It's the forward rate alone, in the high-pressure limit, so a small molecule at a reactor's pressure can be far slower, and a surface far faster. The rates aren't checked against measurements, and an error of 10 kJ/mol changes one 8-fold at 300 °C. The methods share their entropies, whose error can be tenfold too, and isn't in the spread.", "200 °C": {"log10_of_the_rate_per_s": {"ωB97M-V": 0.1, "PBE0-D3(BJ)": 0.2, "r²SCAN-D4": 1.4, "ωB97M(2)": -2.1, "CCSD(T)": -1.1}, "spread_across_methods_in_powers_of_ten": 3.5, "in_ωB97M-V": {"set_by": "the products' parting", "ΔH_kJ_per_mol": 173, "log10_of_the_prefactor_of_exp(−ΔH/RT)_per_s": 19.2}}, "300 °C": {"log10_of_the_rate_per_s": {"ωB97M-V": 3.4, "PBE0-D3(BJ)": 3.5, "r²SCAN-D4": 4.4, "ωB97M(2)": 1.6, "CCSD(T)": 2.4}, "spread_across_methods_in_powers_of_ten": 2.9, "in_ωB97M-V": {"set_by": "the products' parting", "ΔH_kJ_per_mol": 172, "log10_of_the_prefactor_of_exp(−ΔH/RT)_per_s": 19.0}}, "400 °C": {"log10_of_the_rate_per_s": {"ωB97M-V": 5.7, "PBE0-D3(BJ)": 5.8, "r²SCAN-D4": 6.6, "ωB97M(2)": 4.1, "CCSD(T)": 4.8}, "spread_across_methods_in_powers_of_ten": 2.5, "in_ωB97M-V": {"set_by": "the products' parting", "ΔH_kJ_per_mol": 171, "log10_of_the_prefactor_of_exp(−ΔH/RT)_per_s": 18.9}}}, "species": [{"species": "Ta(allyl)Cl4", "name": "(allyl)tetrachlorotantalum", "formula": "C3H5Cl4Ta", "spin": "singlet", "starts_relaxed": {"by the learned potential": 24, "by DFT, until clearly higher": 1}, "in_PBE0-D3(BJ)": {"bonds_to_the_centre": [{"ligand": "allyl", "count": 1, "binds": "by 2 of its 3 possible donor atoms", "distances_Å": {"Ta–C": [2.206, 2.507, 2.765]}, "sum_of_those_bonds'_orders": 1.11, "ligand's_intrinsic_charge_e": -0.15}, {"ligand": "Cl", "count": 1, "distances_Å": {"Ta–Cl": 2.31}, "bond_order": 0.96, "relaxed_force_constant_N_per_m": 223, "ligand's_intrinsic_charge_e": -0.3}, {"ligand": "Cl", "count": 2, "distances_Å": {"Ta–Cl": 2.326}, "bond_order": 0.92, "relaxed_force_constant_N_per_m": 204, "ligand's_intrinsic_charge_e": -0.33}, {"ligand": "Cl", "count": 1, "distances_Å": {"Ta–Cl": 2.271}, "bond_order": 1.07, "relaxed_force_constant_N_per_m": 251, "ligand's_intrinsic_charge_e": -0.24}], "angles_degrees": {"Cl–Ta–Cl": [91, 93, 112, 172], "Cl–Ta–allyl": [81, 92, 117, 131]}, "centre's_charge_e": {"intrinsic": 1.34, "Bader": 2.52}, "dipole_moment_D": 2.84, "highest_filled_level_eV": -7.56, "orbital_gap_eV": 4.16, "zero_point_energy_kJ_per_mol": 199.8, "entropy_at_298_K_J_per_mol_K": 458, "strongest_harmonic_infrared_bands_[cm⁻¹,km/mol]": [[343, 109], [372, 118], [395, 42], [413, 26], [987, 51]], "atoms_Å": "Ta 0.000 0.000 0.000; C -0.827 -1.411 1.481; C 0.399 -1.121 2.207; C 1.637 -1.397 1.736; H -1.741 -1.092 1.970; H -0.903 -2.394 1.031; H 0.327 -0.446 3.052; H 2.511 -0.986 2.223; H 1.808 -2.091 0.923; Cl 2.081 0.909 -0.427; Cl 0.397 -1.864 -1.334; Cl -0.569 1.675 1.505; Cl -1.558 0.758 -1.468"}}, {"species": "TaCl4", "name": "tantalum tetrachloride", "formula": "Cl4Ta", "spin": "doublet", "⟨S²⟩_in_ωB97M-V": 0.752, "starts_relaxed": {"by the learned potential": 16, "by DFT, until clearly higher": 5}, "in_PBE0-D3(BJ)": {"bonds_to_the_centre": [{"ligand": "Cl", "count": 4, "distances_Å": {"Ta–Cl": 2.266}, "bond_order": 1.06, "relaxed_force_constant_N_per_m": 278, "ligand's_intrinsic_charge_e": -0.29}], "angles_degrees": {"Cl–Ta–Cl": [103, 124]}, "centre's_charge_e": {"intrinsic": 1.15, "Bader": 2.23}, "centre's_intrinsic_spin_population": 0.91, "dipole_moment_D": 0.0, "highest_filled_level_eV": -5.84, "orbital_gap_eV": 2.72, "zero_point_energy_kJ_per_mol": 12.6, "entropy_at_298_K_J_per_mol_K": 382, "strongest_harmonic_infrared_bands_[cm⁻¹,km/mol]": [[107, 7], [392, 58], [406, 204]], "atoms_Å": "Ta 0.000 0.000 0.000; Cl 0.661 -1.938 -0.971; Cl 1.082 1.975 -0.246; Cl 0.254 -0.437 2.209; Cl -1.998 0.399 -0.992"}}, {"species": "allyl", "name": "allyl radical", "formula": "C3H5", "smiles": "[CH2]C=C", "spin": "doublet", "⟨S²⟩_in_ωB97M-V": 0.783}], "notes_on_the_results": {"doubts": ["The DFT code warned of allyl in CCSD(T) (reference not lowest), so that method's value is less sure."]}, "run_times": ["search over shapes, conformers and spins, with the learned potential OrbMol-v2, 3 runs (5 to 13 atoms): 24 to 84 s each on 4 vCPUs (AMD EPYC).", "PBE0-D3(BJ) relaxations and vibrations, in the DFT code (13 atoms): 436 s on 8 vCPUs (AMD EPYC).", "single points in four functionals, with PBE0's charges and bond orders, in the DFT code (13 atoms): 188 s on 8 vCPUs (AMD EPYC).", "PBE0-D3(BJ) relaxations and vibrations, in the DFT code, 2 runs (5 to 8 atoms): 36 to 1,761 s each on 4 vCPUs (AMD EPYC).", "single points in four functionals, with PBE0's charges and bond orders, in the DFT code, 2 runs (5 to 8 atoms): 14 to 140 s each on 4 vCPUs (AMD EPYC).", "PBE0 single points without and with spin–orbit coupling, in the DFT code (13 atoms): 23 s on 8 vCPUs (AMD EPYC).", "CCSD(T) in a triple-zeta basis, and MP2 in a quadruple-zeta one, in the DFT code, 2 runs (5 to 13 atoms): 214 to 387 s each on 16 vCPUs (AMD EPYC).", "PBE0 single points without and with spin–orbit coupling, in the DFT code, 2 runs (5 to 8 atoms): 6 to 47 s each on 4 vCPUs (AMD EPYC).", "CCSD(T) in a triple-zeta basis, and MP2 in a quadruple-zeta one, in the DFT code, 2 runs (8 atoms): 27 to 34 s each on 8 vCPUs (AMD EPYC).", "PBE0-D3(BJ) single points of the two unrelaxed fragments, in the DFT code (5 atoms): 29 s on 4 vCPUs (AMD EPYC)."]}